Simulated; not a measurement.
{"formula": "BiSbTe3", "space_group": "P2/m", "property": "a dopant's or impurity's charge states, levels and formation energy", "of": {"defect": "As on Te's site", "site": ["Te", "2n", 0.2771, 0.5, 0.3604]}, "series": ["Guests on Te's site in BiSbTe3 (P2/m)", "As on Te's site in different crystals"], "results": {"r²SCAN+rVV10": {"method": {"name": "r²SCAN+rVV10 supercell at one k-point, searched from several starting structures in PBEsol, corrected for its size, and set against HSE06's band edges, with the energies of the states that are stable or nearly so from a larger supercell of 100 atoms at four k-points", "program": "VASP 6.6.1 for the supercells and the alignment of the band edges, and our DFT code for the host's permittivities, gap in HSE06 and competing phases, with our own scripts for the search, the relaxations and the size correction", "known_error": "As it's run here, 23 levels of single acceptors were 0.20 eV from measured ones on average, or 48% of their mean depth, and mostly too deep. It gave no value for 1 more, which may be the harder ones. For impurities of all sorts it missed our pass mark in Ge, since it lacked over a fifth of the levels and it often mistook the change from one guest to another: 29 levels were 24% of the gap off on average, and mostly too high. The tests of the method as it's run here weren't blind: the calculation, and our rules for which values count, were refined after results on those cases had been seen, though nothing was fitted to them. With earlier builds and no larger supercell, a blind test missed our pass mark on 15 acceptors, whose depths were 0.20 eV from measured ones on average (75% of the mean depth), and mostly too large. Formation energies were checked only for 8 interstitial 3d metals in Si, and were 0.43 eV (16%) from measured ones on average, and mostly too low.", "formation_energies": "They are VASP's, all raised by 0.01 eV, which is our DFT code's difference from it on single points at a charge of −1, each with its own elements. That is because VASP's PAW files here are lighter."}, "values": {"host_band_gap_in_HSE06_eV": 0.6, "stable_charges": [0, -1], "transition_levels": [{"charges": "0/-1", "rests_on": "a hydrogen-like model with r²SCAN's band mass", "above_valence_band_eV": 0.0, "below_conduction_band_eV": 0.6, "kind": "shallow acceptor"}], "formation_energy_with_fermi_level_at_valence_band_top_eV": {"+1": 1.14, "0": 0.67, "-1": 0.67}, "formation_energy_with_fermi_level_in_mid_gap_eV": 0.36, "growth_for_these_energies": {"favours_the_defect": "most", "chemical_potentials_from_elements_at_0_K_eV": {"As": 0.0, "Te": -0.2}, "in_equilibrium_with": ["elemental As", "solid SbAs from the Materials Project", "solid Sb₂Te₃ from the Materials Project"]}}, "bader_charges": {"method": "Bader's partition of r²SCAN+rVV10's density in our DFT code, on VASP's structures and spins, in units of e. They are usually much smaller than formal charges.", "by_the_cell's_charge": {"−1": {"guest": -0.49, "atom_that_it_replaces": -0.41, "nearest_neighbours": [{"element": "Bi", "count": 2, "mean_charge": 0.69, "in_the_perfect_crystal": 0.77}, {"element": "Sb", "count": 1, "mean_charge": 0.54, "in_the_perfect_crystal": 0.6}]}}}, "second_code": {"method": "Our DFT code repeated the stable states in r²SCAN+rVV10 as single points on VASP's structures and spins, with its own PAW files and its own energies of the elements. It then searched each for a lower electronic state, with the spin free and the atoms held. The structures, the band edges, any change in a larger supercell and any hydrogen-like estimate are taken from the first calculation, so those aren't checked.", "formation_energy_from_the_elements_in_mid_gap": {"VASP_eV": 0.56, "dft_eV": 0.57, "difference_as_percent": 2.0}, "search_by_charge": {"−1": "It found no state more than 0.05 eV lower."}}}, "HSE06": {"method": {"name": "HSE06 supercell at one k-point, with the atoms relaxed from where r²SCAN+rVV10 left them after a search in PBEsol, and corrected for its size, with r²SCAN+rVV10's changes of energy in a larger supercell of 100 atoms at four k-points", "program": "Our DFT code, after the semilocal runs in VASP 6.6.1, with our own scripts for the search, the relaxations and the size correction", "known_error": "As it's run here, 22 levels of single acceptors were 0.12 eV from measured ones on average, or 29% of their mean depth. It gave no value for 2 more, which may be the harder ones. For impurities of all sorts it missed our pass mark in Ge, since it lacked over a fifth of the levels and it often mistook the change from one guest to another: 30 levels were 24% of the gap off on average, and mostly too high. The tests of the method as it's run here weren't blind: the calculation, and our rules for which values count, were refined after results on those cases had been seen, though nothing was fitted to them."}, "values": {"host_band_gap_eV": 0.63, "stable_charges": [0, -1], "transition_levels": [{"charges": "0/-1", "rests_on": "a hydrogen-like model with r²SCAN's band mass", "above_valence_band_eV": 0.0, "below_conduction_band_eV": 0.63, "kind": "shallow acceptor"}]}}, "DD-RSH-CAM": {"method": {"name": "DD-RSH-CAM supercell at one k-point, with the atoms relaxed from where r²SCAN+rVV10 left them after a search in PBEsol, and corrected for its size, with r²SCAN+rVV10's changes of energy in a larger supercell of 100 atoms at four k-points", "program": "Our DFT code, after the semilocal runs in VASP 6.6.1, with our own scripts for the search, the relaxations and the size correction", "known_error": "As it's run here, 20 levels of single acceptors were 0.53 eV from measured ones on average, or 122% of their mean depth, and mostly too deep. We count that as a miss. It gave no value for 4 more, which may be the harder ones. For impurities of all sorts it missed our pass mark in Ge, since it lacked over a fifth of the levels and it often mistook the change from one guest to another: 30 levels were 23% of the gap off on average, and mostly too high. The tests of the method as it's run here weren't blind: the calculation, and our rules for which values count, were refined after results on those cases had been seen, though nothing was fitted to them."}, "values": {"host_band_gap_eV": 0.47, "stable_charges": [0, -1], "transition_levels": [{"charges": "0/-1", "rests_on": "a hydrogen-like model with r²SCAN's band mass", "above_valence_band_eV": 0.0, "below_conduction_band_eV": 0.47, "kind": "shallow acceptor"}]}}}, "agreement": "The functionals r²SCAN+rVV10, HSE06 and DD-RSH-CAM agree that this defect can turn negative (an acceptor level), and that it is stable at a charge of 0 and −1. A level counts here however deep it is, and needn't dope the crystal. The one level that can be compared is (0/−1): r²SCAN+rVV10, HSE06 and DD-RSH-CAM make it shallow by the same hydrogen-like model, and differ by under 1% of the gap. These results aren't independent: the hybrids start from r²SCAN+rVV10's structures and spins, or from each other's, and try no other charge, and r²SCAN+rVV10 takes HSE06's band edges.", "formation_energy_from_the_elements_in_mid_gap": {"about": "The guest comes from its element at 0 K, and any atom that it replaces returns to its own, so no compound limits their chemical potentials. The Fermi level is in the middle of HSE06's gap, and each method has its own lowest charge there. The elements have r²SCAN's structures and magnetic orders in each method, but for weak moments and moves worth under 0.05 eV, and any change that r²SCAN found in a larger supercell is added in each. Unless it's noted otherwise, the r²SCAN and rev-vdW-DF2 values are VASP's, shifted by our DFT code's difference from it on single points in r²SCAN. The HSE06 value comes from the same code and supercells as its levels, with no dispersion forces. The rev-vdW-DF2 value comes from single points in VASP on r²SCAN's structures and spins, at each charge within 0.5 eV of the lowest in r²SCAN. HSE06's and rev-vdW-DF2's formation energies haven't been checked against measurements.", "r²SCAN+rVV10": {"program": "VASP, shifted towards our DFT code", "charge": -1, "energy_eV": 0.57}, "HSE06": {"program": "our DFT code", "charge": -1, "energy_eV": 0.57, "by_charge_with_fermi_level_at_valence_band_top_eV": {"−1": 0.89}}, "rev-vdW-DF2": {"program": "VASP, shifted towards our DFT code", "charge": -1, "energy_eV": 0.48}, "agreement": {"on_the_sign": "they agree", "spread_eV": 0.09, "spread_as_percent_of_the_mean_size": 17}}, "explaining_quantities": {"about": "These are for the first supercell, and the charges that came out stable, except those whose energy is only an estimate. Each functional relaxes from the last one's structure, and stops once it's predicted to gain under 8 meV more (16 in r²SCAN, after its first step), so distances may be a few hundredths of an Å off its own minimum, or still the last one's. One k-point can split bonds that should be equal, by as much as 6% for a soft centre in a narrow gap, and so a splitting of that size doesn't show a real distortion. A guest's move off its site may be false too. Orbitals are Kohn–Sham ones at the supercell's one k-point, which misses the band edges, and count from that functional's own valence-band top with no correction for the cell's charge, so they aren't transition levels. The nearest atoms needn't all be bonded.", "host_band_edges_on_r²SCAN+rVV10's_structure_with_the_mean_potentials_aligned": {"r²SCAN+rVV10": {"valence_band_top_eV": 0.0, "conduction_band_bottom_eV": 0.44}, "HSE06": {"valence_band_top_eV": -0.16, "conduction_band_bottom_eV": 0.44}}, "host_static_permittivity_in_r²SCAN_principal_values": [27.1, 157.0, 159.9], "r²SCAN+rVV10": {"moments_and_shares": "within VASP's atomic spheres", "nearest_atoms_of_the_replaced_atom_Å": {"Sb": [3.02], "Bi": [3.05, 3.06]}, "by_charge": {"-1": {"no_atom_moved_in_this_functional": true, "nearest_atoms_Å": {"Sb": [2.75], "Bi": [2.82, 2.83]}, "guest_off_its_site_Å": 0.06, "largest_move_of_a_host_atom_Å": 0.22, "the_cell's_moment_μB": 0, "highest_filled_orbital": {"eV": -0.19, "percent_on_the_guest": 3}, "lowest_empty_orbital": {"eV": 0.64, "percent_on_the_guest": 1}}}}, "HSE06": {"moments_and_shares": "Hirshfeld's and Voronoi's, in our DFT code", "nearest_atoms_of_the_replaced_atom_Å": {"Sb": [2.99], "Bi": [3.04, 3.06]}, "by_charge": {"-1": {"nearest_atoms_Å": {"Sb": [2.73], "Bi": [2.81, 2.81]}, "guest_off_its_site_Å": 0.04, "largest_move_of_a_host_atom_Å": 0.23, "the_cell's_moment_μB": 0, "highest_filled_orbital": {"eV": -0.19, "percent_on_the_guest": 4}, "lowest_empty_orbital": {"eV": 0.9, "percent_on_the_guest": 1}}}}, "DD-RSH-CAM": {"moments_and_shares": "Hirshfeld's and Voronoi's, in our DFT code", "nearest_atoms_of_the_replaced_atom_Å": {"Sb": [3.01], "Bi": [3.05, 3.06]}, "by_charge": {"-1": {"nearest_atoms_Å": {"Sb": [2.74], "Bi": [2.82, 2.83]}, "guest_off_its_site_Å": 0.05, "largest_move_of_a_host_atom_Å": 0.23, "the_cell's_moment_μB": 0, "highest_filled_orbital": {"eV": -0.2, "percent_on_the_guest": 4}, "lowest_empty_orbital": {"eV": 0.72, "percent_on_the_guest": 1}}}}}, "structure": {"host": {"relaxed_in": "r²SCAN+rVV10", "relaxed_by": "our DFT code", "cell": {"a": 7.526, "b": 4.339, "c": 10.692, "beta": 103.61}, "sites": [["Bi", "2m", 0.3967, 0, 0.1951], ["Sb", "2n", 0.1013, 0.5, 0.8084], ["Te", "1a", 0, 0, 0], ["Te", "1e", 0.5, 0.5, 0], ["Te", "2m", 0.2064, 0, 0.646], ["Te", "2n", 0.2771, 0.5, 0.3604]], "starting_structure": "an ordered model of a disordered alloy, made by putting other elements into a structure from the Materials Project or the Crystallography Open Database and relaxing it with the learned potential PET-OMat"}, "defect_in_r²SCAN+rVV10": {"supercell_vectors_Å": [[-7.526, 8.678, 0.004], [5.016, 4.339, 10.388], [2.51, 8.678, -10.393]], "the_16_nearest_atoms_from_the_guest_by_charge_Å": {"-1": [["Sb", -2.25, 0.01, -1.58], ["Bi", 1.22, -2.01, -1.56], ["Bi", 1.21, 2.03, -1.56], ["Te", -1.27, 2.15, 2.99], ["Te", -1.28, -2.16, 2.98], ["Te", 2.6, -0.02, 2.92], ["Te", -3.59, 2.15, 0.0], ["Te", -3.56, -2.2, 0.0], ["Te", 0.0, 4.31, 0.06], ["Te", 0.03, -4.34, 0.06], ["Te", 3.9, 2.12, -0.01], ["Te", 3.89, -2.18, -0.01], ["Te", -1.19, 2.17, -3.71], ["Te", -1.19, -2.19, -3.72], ["Te", 2.57, -0.01, -3.71], ["Sb", -2.41, -4.34, -1.71]]}}}, "notes": {"on all the methods": ["Charges from +1 to −1 were calculated, in a supercell of 50 atoms whose images lie 11.5 Å apart. There, at one mean-value k-point, away from Γ, VASP relaxed 65 defect structures with PBEsol, and then, with r²SCAN+rVV10, the best at each charge that the defect held. A relaxation stops, often at its first step in the second functional, once it is predicted to gain under 4 meV more in the first or 8 meV in the second (16 after its first step), and that gain is counted. One that runs out of steps may have up to 50 meV left. The size correction (after Kumagai and Oba) uses a static permittivity of 27 to 160 by axis. Across a direct gap of only 0.47 eV that permittivity may be too large, and so the correction too small. It may also be unconverged. Of the structures in PBEsol, 16 began from random distortions on the reported site, at charges of +1 and −1, and eight of these came to no usable end. Where PBEsol left other forms near the best there, the lowest few were relaxed in r²SCAN+rVV10 too. Last, two in PBEsol began from the best structure of a nearby charge. That stage found no clearly lower state that is counted. Each of three sites of Te had its own search through the charges. The numbers here are for the site Te4, on which the defect costs least in r²SCAN+rVV10, to within 0.05 eV, at a charge of −1. Of the four sites that Te has, only three were calculated.", "The levels on the other sites are only for information, and are from r²SCAN+rVV10's energies in the first supercell, counted from HSE06's valence-band top. On Te1 it costs 0.07 eV more in mid-gap, and has (0/−1) shallow, under 0.01 eV from the valence-band top by a hydrogen-like model. On Te2 it costs 0.09 eV more in mid-gap, and has (0/−1) shallow, under 0.01 eV from the valence-band top by a hydrogen-like model.", "Only the nearest neighbours are listed, so longer bonds may be left out.", "An element's sites are numbered in the order in which the structure lists them.", "Every value leaves out spin–orbit coupling, which in r²SCAN+rVV10 narrows the host's gap by 0.35 eV (78%).", "The host was relaxed with its symmetry kept. On a coarser k-mesh that both codes took, VASP's gap with the supercell's PAW files differs from our DFT code's in HSE06 by −0.069 eV (−11.4%), and in DD-RSH-CAM by −0.055 eV (−11.9%). The conduction-band bottom is set by our DFT code's gap, so depths below it from VASP's cells would change by as much against VASP's own.", "DD-RSH-CAM's share of exact exchange comes from the electronic permittivity in r²SCAN, and wasn't made self-consistent. Fitted to the screening in the random-phase approximation on r²SCAN's bands, its inverse range is 1.17 Å⁻¹.", "Spin–orbit coupling closes the host's gap in r²SCAN, or nearly does, and may invert its bands, so that gap's change may understate how far the edges move.", "The search can still miss a lower structure. In 91 settled defects of a random sample, twelve further random starting structures at each charge that they held lowered the least energy at some Fermi level by over 0.1 eV in 11, in r²SCAN's first supercell. The median of those falls was 0.4 eV (17% of the gap), and the largest 1.9 eV. Counting unstable charges too, 27 of 424 states fell by over 0.1 eV. This record's values include no such further random structures.", "To scale any error here, 0.1 eV is 17% of this crystal's gap in HSE06. The tests and other runs of ours that the methods' notes cite mostly used earlier builds of the programs."], "on r²SCAN+rVV10": ["Aligned by the mean electrostatic potential, HSE06's valence-band top lies 0.16 eV below r²SCAN+rVV10's, and its conduction-band bottom 0.01 eV above r²SCAN+rVV10's, whose gap is 0.44 eV with the supercell's settings. Unless it is said below, a deep level stays put while those edges move, so its depth changes by that edge's shift.", "With r²SCAN+rVV10, VASP also relaxed the states that are stable or nearly so in a larger supercell, of 100 atoms whose images lie 15.1 Å apart, and corrected them likewise. That changed their energies by +0.33 eV at +1 and 0.00 eV at −1. In that cell they and the perfect crystal were last relaxed with four k-points in place of one, which by itself changed their energies by up to 0.03 eV. The results include those changes, while the structures are the first cell's. Any other charge takes the change of the nearest one that was repeated. Counting from the valence-band top, the first cell alone gave (0/−1) shallow, under 0.01 eV from the valence-band top by a hydrogen-like model.", "The level (0/−1) is shallow: no deeper state of its hole was found by a search that began in PBEsol, and a hydrogen-like model with a calculated band mass of 0.17 free-electron masses binds it by under 0.01 eV. No positive state was found to be stable in the gap (though the crossing (+1/−1) lies only 0.24 eV inside the valence band).", "At a charge of −1, it has 1 Sb at 2.75 Å and 2 Bi at 2.82 Å, where Te had 1 Sb at 2.99 Å and 2 Bi at 3.06 Å.", "At a charge of +1 it or the atoms near it can rearrange, but the best such structure that was found misses being stable by 0.48 eV where it comes nearest: it has 1 Te at 2.69 Å, 1 Sb at 2.79 Å and 1 Bi at 2.89 Å, where Te had 1 Sb at 2.99 Å and 2 Bi at 3.06 Å (of which 1 Bi is now 3.57 Å away), and lies 0.4 Å off the site, and one Te atom has moved 0.8 Å towards the defect's site.", "These energies put the crystal 2 meV per atom above its competing phases of other formulas, which is within the functional's error, so it is taken as level with them, which narrows the chemical potentials' range or fixes them.", "The chemical potentials rest on energies at 0 K in r²SCAN+rVV10, by our DFT code, of the elements, the host and any competing phases, each relaxed within its symmetry and searched for lower magnetic states in small cells. Those phases were picked from lists of known and predicted crystals by earlier calculations and learned potentials' estimates, so one may have been missed. Unmeasured cells that seem to be only the host with a little of the guest weren't counted."], "on HSE06": ["Our DFT code then relaxed the perfect cell and three of the defect's structures in HSE06, on the same lattice but without dispersion forces. The perfect cell's atoms moved by up to 0.05 Å, which gained 0.05 eV, and the defect's structures were given the same moves beforehand. The valence-band top and the gap of 0.63 eV are HSE06's by our DFT code for the crystal's own cell, whose atoms were relaxed likewise, but on a k-mesh and with its symmetry kept. That widened the gap by 0.03 eV.", "At each structure's end our DFT code searched for a lower electronic state, with the net spin free. The atoms were held in that search, so it can miss a state that is lower only once they have moved. For the states that count it found none more than 0.03 eV lower.", "With r²SCAN+rVV10, VASP also relaxed the states that are stable or nearly so in a larger supercell, of 100 atoms whose images lie 15.1 Å apart, and corrected them likewise. That changed their energies by +0.33 eV at +1 and 0.00 eV at −1. In that cell they and the perfect crystal were last relaxed with four k-points in place of one, which by itself changed their energies by up to 0.03 eV. HSE06 wasn't run in that cell, and its energies at those charges are given the same changes. Any other charge takes the change of the nearest one that was repeated.", "As the Fermi level rises through the gap, the defect's charge goes from 0 to −1. (0/−1) is shallow: no deeper state of its hole was found, and a hydrogen-like model with a calculated band mass of 0.17 free-electron masses binds it by under 0.01 eV. No positive state was found to be stable in the gap (though the crossing (+1/−1) lies only 0.16 eV inside the valence band).", "Counting from the valence-band top, the study from r²SCAN+rVV10's energies, in HSE06's gap of 0.60 eV on r²SCAN's structure, has (0/−1) shallow, under 0.01 eV from the valence-band top by a hydrogen-like model.", "At a charge of −1, it has 1 Sb at 2.73 Å and 2 Bi at 2.81 Å, where Te had 1 Sb at 2.96 Å and 2 Bi at 3.06 Å.", "At a charge of +1 it can rearrange, but the best such structure that was found misses being stable by 0.32 eV where it comes nearest: it has 1 Te at 2.61 Å, 1 Sb at 2.77 Å and 1 Bi at 2.89 Å, where Te had 1 Sb at 2.96 Å and 2 Bi at 3.06 Å (of which 1 Bi is now 3.65 Å away), and lies 0.5 Å off the site, and one Te atom has moved 0.8 Å towards the defect's site.", "In HSE06 some of the charge is in a band at a charge of 0, so that state is left out.", "The defect's own relaxation in HSE06 gained 0.07 eV at +1 and 0.01 eV at −1.", "These further numbers aren't settled. A state at a charge of 0 isn't counted, since some of the charge is in a band. If it is counted, then by HSE06's own states, at +1, 0 and −1, (0/−1) lies 0.25 eV inside the valence band. The energy of so spread a hole depends on the cell. At its one k-point, the perfect crystal's highest filled level lies 0.21 eV below the valence-band top, and the hole gains up to 0.08 eV by exchange with itself.", "A shallow level's depth isn't the hybrid's own, since the model takes the mass and permittivity that the study in r²SCAN used."], "on DD-RSH-CAM": ["Our DFT code then relaxed the perfect cell and three of the defect's structures in DD-RSH-CAM, on the same lattice but without dispersion forces. The perfect cell's atoms moved by up to 0.02 Å, which gained 0.00 eV, and the defect's structures were given the same moves beforehand. The valence-band top and the gap of 0.47 eV are DD-RSH-CAM's by our DFT code for the crystal's own cell, whose atoms were relaxed likewise, but on a k-mesh and with its symmetry kept. That widened the gap by 0.01 eV. DD-RSH-CAM's share of exact exchange falls from 100% at short range to 3% at long range, which is the inverse of the crystal's electronic permittivity, and is half way between at 0.4 Å.", "At each structure's end our DFT code searched for a lower electronic state, with the net spin free. The atoms were held in that search, so it can miss a state that is lower only once they have moved. For the states that count it found none more than 0.03 eV lower.", "With r²SCAN+rVV10, VASP also relaxed the states that are stable or nearly so in a larger supercell, of 100 atoms whose images lie 15.1 Å apart, and corrected them likewise. That changed their energies by +0.33 eV at +1 and 0.00 eV at −1. In that cell they and the perfect crystal were last relaxed with four k-points in place of one, which by itself changed their energies by up to 0.03 eV. DD-RSH-CAM wasn't run in that cell, and its energies at those charges are given the same changes. Any other charge takes the change of the nearest one that was repeated.", "As the Fermi level rises through the gap, the defect's charge goes from 0 to −1. (0/−1) is shallow: no deeper state of its hole was found, and a hydrogen-like model with a calculated band mass of 0.17 free-electron masses binds it by under 0.01 eV. No positive state was found to be stable in the gap (though the crossing (+1/−1) lies only 0.29 eV inside the valence band).", "Counting from the valence-band top, the study from r²SCAN+rVV10's energies, in HSE06's gap of 0.6 eV, has (0/−1) shallow, under 0.01 eV from the valence-band top by a hydrogen-like model.", "At a charge of −1, it has 1 Sb at 2.74 Å and 2 Bi at 2.82 Å, where Te had 1 Sb at 2.98 Å and 2 Bi at 3.06 Å.", "At a charge of +1 it can rearrange, but the best such structure that was found misses being stable by 0.57 eV where it comes nearest: it has 1 Te at 2.67 Å, 1 Sb at 2.78 Å and 1 Bi at 2.89 Å, where Te had 1 Sb at 2.98 Å and 2 Bi at 3.06 Å (of which 1 Bi is now 3.59 Å away), and lies 0.4 Å off the site, and one Te atom has moved 0.8 Å towards the defect's site.", "In DD-RSH-CAM some of the charge is in a band at a charge of 0, so that state is left out.", "The defect's own relaxation in DD-RSH-CAM gained 0.02 eV at +1 and 0.00 eV at −1.", "These further numbers aren't settled. A state at a charge of 0 isn't counted, since some of the charge is in a band. If it is counted, then by DD-RSH-CAM's own states, at +1, 0 and −1, (0/−1) lies 0.28 eV inside the valence band. The energy of so spread a hole depends on the cell. At its one k-point, the perfect crystal's highest filled level lies 0.23 eV below the valence-band top, and the hole gains up to 0.06 eV by exchange with itself.", "A shallow level's depth isn't the hybrid's own, since the model takes the mass and permittivity that the study in r²SCAN used."]}, "run_times": ["HSE06 single point, with a search for lower states, in our DFT code (50 atoms): 13 s on one H100.", "HSE06 relaxation, with a search for lower states, in our DFT code, 4 runs (50 atoms): 161 to 875 s each on 8 vCPUs (AMD EPYC, Intel Xeon).", "HSE06 band edges of the host in our DFT code (10 atoms): 12 s on 16 vCPUs (AMD EPYC).", "HSE06 relaxation of the host's own cell in our DFT code (10 atoms): 47 s on 8 vCPUs (AMD EPYC).", "HSE06 band edges of the host in our DFT code (10 atoms): 24 s on 8 vCPUs (AMD EPYC).", "DD-RSH-CAM single point, with a search for lower states, in our DFT code (50 atoms): 219 s on 8 vCPUs (AMD EPYC).", "DD-RSH-CAM relaxation, with a search for lower states, in our DFT code, 4 runs (50 atoms): 155 to 646 s each on 8 vCPUs (AMD EPYC, Intel Xeon).", "DD-RSH-CAM band edges of the host in our DFT code (10 atoms): 14 s on 16 vCPUs (AMD EPYC).", "DD-RSH-CAM relaxation of the host's own cell in our DFT code (10 atoms): 58 s on 8 vCPUs (AMD EPYC).", "DD-RSH-CAM band edges of the host in our DFT code (10 atoms): 74 s on 8 vCPUs (Intel Xeon).", "HSE06 single point of a reference in our DFT code, 2 runs (2 to 3 atoms): 22 to 28 s each on 8 vCPUs (AMD EPYC).", "r²SCAN+rVV10 single point, with a search for lower states, in our DFT code, 2 runs (50 atoms): 53 to 57 s each on 8 vCPUs (AMD EPYC).", "r²SCAN+rVV10 single point of a reference in our DFT code, 2 runs (2 to 3 atoms): 8 to 12 s each on 8 vCPUs (AMD EPYC, Intel Xeon)."]}